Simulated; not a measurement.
{"formula": "Ga2SbAs", "space_group": "I-42d", "property": "second-order optical susceptibility", "method": {"name": "r²SCAN perturbation theory to third order, for the electrons at low frequency with the ions held, on the structure from r²SCAN+rVV10", "program": "The DFT code, with our own scripts for the figures over directions", "known_error": "The error of these figures isn't known, since our tests against measurement counted no such run."}, "notes": ["The response has local fields but no excitons, and keeps r²SCAN's own gap, which is about 0.7 eV on its k-mesh, though a mesh can miss the band edges.", "A direction in square brackets is a lattice vector's.", "The values leave out spin–orbit coupling.", "The remaining notes are on the crystal's structure and ground state.", "Without spin–orbit coupling, a narrow gap in r²SCAN+rVV10 of a compound of Sb, Te, Hg or Tl can be too wide as well as too narrow.", "With spin–orbit coupling a gap in r²SCAN+rVV10 is usually too narrow, so it needn't be nearer the real one than the gap without."], "values": {"powder_d_pm_per_V": null, "largest_d_with_pump_and_harmonic_polarised_alike_pm_per_V": null}, "structure": {"cell": {"a": 5.88, "c": 11.717}, "sites": [["Ga", "8d", 0.2749, 0.25, 0.125], ["Sb", "4a", 0, 0, 0], ["As", "4b", 0, 0, 0.5]], "relaxed_in": "r²SCAN+rVV10", "starting_structure": "a calculated one from the Alexandria database"}, "ground_state": {"method": "r²SCAN+rVV10", "program": "dft", "energy_above_hull_meV_per_atom": 17, "magnetic_order": "none"}, "notes_on_the_results": {"notes": ["This run failed a check, so its figures are only in these notes, as calculated, and aren't given as values. In r²SCAN+rVV10 the least direct gap is only 0.70 eV, just under our limit of 0.7 eV, below which a response of third order depends strongly on the gap, and may not be converged.", "d = χ⁽²⁾/2 in pm/V, with x, y and z along a, b and c: d₁₄ = −190, and symmetry gives the rest.", "Kurtz and Perry's root mean square over orientations, as for a powder, is 161 pm/V. With the pump and its harmonic polarised alike, d reaches 220 pm/V, along [221].", "The electrons' refractive index at low frequency is 3.672 for light polarised across c and 3.680 along it. Miller's ratio, the powder's d over the cube of the mean susceptibility of 12.5, is 0.082 pm/V. The run bounds its own numerical error at 0.08 pm/V in an entry of d."]}, "run_times": {"this_property": ["r²SCAN DFPT Raman tensors and χ⁽²⁾ with their ground state (8 atoms, 4×4×4 k-mesh, 9×9×9 k-mesh for the density and further k-points of its own for the field's response): 10 min on 16 vCPUs (AMD EPYC)."]}}